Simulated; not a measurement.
{"formula": "BaRuAl4", "space_group": "Pmma", "property": "optical response and colour of a metal", "method": {"name": "r²SCAN", "program": "dft", "known_error": "In our tests on 21 metals, its reflectance near 633 nm missed the measured one by 4 percentage points in the median, but by 19 to 28 in copper, TiN and AuAl₂, and in an earlier test by 38 in VN."}, "notes": ["The spectrum is that of independent particles, without local fields or spin–orbit coupling. The free electrons' damping isn't calculated, but taken as 0.1 eV. The transitions between bands are smeared by 0.1 eV, and their lifetimes, which would smooth peaks and dips, are left out.", "A reflectance is a flat surface's at normal incidence, and the colour is that of its mirror reflection in daylight. They and ε are means over polarisations. The film is free-standing and has that mean ε, and the sunlight is AM1.5G. The sphere is far smaller than the wavelength, and a value for a range is a mean over photon energy. The dip is the lowest clear local minimum from 390 to 750 nm, and its place is only rough.", "The lowest plasmon is taken as the first energy at which ε₁ rises through zero with an ε₂ under 2, or under 5 if that zero is sharp. The strongest peak of energy loss can lie far higher. Over 8 eV ε₁ often grazes zero, so the plasmon can be many eV wide, and another zero could have counted. Its energy hasn't been tested against measurement."], "structure": {"cell": {"a": 7.949, "b": 4.164, "c": 7.914}, "sites": [["Ba", "2e", 0.25, 0, 0.3985], ["Ru", "2e", 0.25, 0, 0.8346], ["Al", "2a", 0, 0, 0], ["Al", "2f", 0.25, 0.5, 0.0556], ["Al", "4j", 0.0744, 0.5, 0.76]], "relaxed_in": "r²SCAN", "starting_structure": "a calculated one from the Alexandria database"}, "values": {"unscreened_plasma_energy_of_free_electrons_eV": 3.7, "least_unscreened_plasma_energy_over_polarisations_eV": 2.18, "polarisation_of_plasmon_and_onset": "along b", "lowest_plasmon_eV": 12.73, "interband_onset_eV": null, "reflectance_percent": {"450 nm": 45, "550 nm": 43, "633 nm": 44, "650 nm": 44}, "permittivity_at_633_nm": {"ε1": 3.6, "ε2": 14}, "dip_in_reflectance": {"wavelength_nm": 720, "reflectance_percent": 42}, "interband_ε2": {"0.5 eV": 41, "0.75 eV": 26, "1 eV": 22, "1.25 eV": 18, "1.5 eV": 13, "2 eV": 13, "3 eV": 14, "5 eV": 8.1}, "colour_CIELAB": {"L*": 72, "a*": 1, "b*": -2, "C*": 2}, "sunlight_absorbed_by_an_opaque_piece_percent": 49, "daylight_through_a_10_nm_film_percent": 32, "width_of_hyperbolic_range_eV": 0.0, "absorption_of_a_small_sphere_in_water_um2_per_um3": {"400 to 700 nm": 15, "700 to 1350 nm": 8.5}, "mean_interband_ε2_from_800_to_2500_nm": 23}, "ground_state": {"method": "r²SCAN", "program": "dft", "energy_above_hull_meV_per_atom": 99, "magnetic_order": "none"}, "notes_on_the_results": {"notes": ["The free electrons' plasma energy is 3.70 eV (4.0 along a, 4.5 along b and 2.2 along c). The plasmon is given for light polarised along b, where the crystal conducts best. That polarisation's ε₁ first rises through zero at 1.54 eV, but with an ε₂ of 13 that is too damped to count as a plasmon. The lowest zero that is sharp, or has little loss, is the plasmon at 12.73 eV.", "For light polarised along b, the ε₂ of the transitions between bands is already over 1 at 0.3 eV, the lowest energy that is looked at, so no onset is given. A clear window, in which it stays under 1 just above the plasmon, is looked for only where the plasmon lies under 5 eV.", "At 633 nm, depending on the polarisation, it reflects 44% along a, 45% along b and 43% along c, a contrast of 2 points.", "The absorption of a small sphere of it in water has no strong, clear peak between 0.5 and 5 eV, but rises to 68 μm² per μm³ by 5 eV. The sphere's plasmon needs ε₁ near −3.5 and a small ε₂.", "From 3.06 eV to 4.84 eV, ε₁ is negative for one polarisation and positive for another, and that is the widest of several such stretches. But to count as hyperbolic it has to be larger in size than ε₂ in both, and no such range is 0.05 eV wide. Within that stretch it comes nearest at 3.52 eV, where ε is −1.3 + 11i along a, −5.1 + 11i along b and 2.9 + 9.0i along c."]}, "run_times": {"this_property": ["r²SCAN single point with independent-particle optics (12 atoms, 224 k-points, 112-point k-mesh for the optics, 135 bands, k·p interpolation between the k-points): 2.4 min on 4 vCPUs (Intel Xeon)."]}}